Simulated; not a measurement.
{"formula": "NaSbP2S6", "space_group": "P2_1", "property": "Bader charges", "method": {"name": "r²SCAN, with Bader's analysis of the density", "program": "our DFT code", "known_error": "In our tests on over 100 crystals, our DFT code's and VASP's mean charges of an element differed by 0.01 e in the median, and by about 0.3 e at most, in perchlorates, where our DFT code's match a calculation with all the electrons."}, "notes": ["Sites are numbered by element in the order of the structure's list, and are given only where an element's atoms differ by 0.05 e or more.", "A Bader charge is not an oxidation state: in a salt it's usually smaller, and in an alloy it also counts how the atoms share the space.", "Our own script averages the atoms' charges, and gives any maximum of the density on a bond between two like atoms of a non-metal or metalloid to those atoms.", "The values leave out spin–orbit coupling.", "The remaining notes are on the crystal's structure and ground state.", "The gap in r²SCAN is typically 20 to 30% too narrow, by our tests.", "With spin–orbit coupling a gap in r²SCAN is usually too narrow, so it needn't be nearer the real one than the gap without."], "caution": "The crystal's structure or ground state is in some doubt; see the notes after the results.", "structure": {"cell": {"a": 6.549, "b": 7.71, "c": 9.41, "beta": 92.62}, "sites": [["Na", "2a", 0.1883, 0, 0.0081], ["Sb", "2a", 0.3212, 0.7017, 0.4801], ["P", "2a", 0.1911, 0.2905, 0.3151], ["P", "2a", 0.3149, 0.5007, 0.1788], ["S", "2a", 0.0685, 0.7016, 0.7748], ["S", "2a", 0.1027, 0.6887, 0.1935], ["S", "2a", 0.159, 0.4057, 0.5131], ["S", "2a", 0.3765, 0.3974, -0.0047], ["S", "2a", 0.4083, 0.0976, 0.3245], ["S", "2a", 0.4341, 0.0771, 0.6943]], "relaxed_in": "r²SCAN", "starting_structure": "a calculated one from the Materials Project"}, "values": {"mean_charges_e": {"Na": 0.89, "Sb": 1.32, "P": 1.39, "S": -0.83}, "charges_of_unlike_sites_e": {"P1": 1.26, "P2": 1.52, "S1": -0.89, "S2": -0.9, "S3": -0.7, "S4": -0.99, "S5": -0.77, "S6": -0.74}, "mean_basin_volumes_Å3": {"Na": 10.6, "Sb": 22.2, "P": 10.8, "S": 30.5}}, "ground_state": {"method": "r²SCAN", "program": "our DFT code", "energy_above_hull_meV_per_atom": 5, "magnetic_order": "none"}, "notes_on_the_results": {"notes": ["The remaining notes are on the crystal's structure and ground state.", "The crystal lies 5 meV per atom above another structure of this formula, one from the Materials Project in space group P2_1/c."]}, "run_times": {"this_property": ["Our DFT code, r²SCAN single point with Bader charges (20 atoms, 80 k-points): 20 s on 16 vCPUs (AMD EPYC)."]}}